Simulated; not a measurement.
{"formula": "W3Rh3Pt2", "space_group": "Pmmm", "property": "Bader charges", "method": {"name": "r²SCAN, with Bader's analysis of the density", "program": "our DFT code", "known_error": "In our tests on over 100 crystals, our DFT code's and VASP's mean charges of an element differed by 0.01 e in the median, and by about 0.3 e at most, in perchlorates, where our DFT code's match a calculation with all the electrons."}, "notes": ["Sites are numbered by element in the order of the structure's list, and are given only where an element's atoms differ by 0.05 e or more.", "A Bader charge is not an oxidation state: in a salt it's usually smaller, and in an alloy it also counts how the atoms share the space.", "Our own script averages the atoms' charges, and gives any maximum of the density on a bond between two like atoms of a non-metal or metalloid to those atoms.", "Electrons between the atoms, as in an electride, count as an atom's unless the density has a maximum there.", "The values leave out spin–orbit coupling."], "structure": {"cell": {"a": 3.869, "b": 3.991, "c": 7.621}, "sites": [["W", "1a", 0, 0, 0], ["W", "2s", 0.5, 0, 0.2492], ["Rh", "1c", 0, 0, 0.5], ["Rh", "1f", 0.5, 0.5, 0], ["Rh", "1h", 0.5, 0.5, 0.5], ["Pt", "2r", 0, 0.5, 0.2493]], "relaxed_in": "r²SCAN", "starting_structure": "a calculated one from the Alexandria database"}, "values": {"mean_charges_e": {"W": 0.91, "Rh": -0.33, "Pt": -0.86}, "charges_of_unlike_sites_e": {"W1": 0.74, "W2": 0.99, "Rh1": -0.26, "Rh2": -0.48, "Rh3": -0.26}, "mean_basin_volumes_Å3": {"W": 13.5, "Rh": 14.5, "Pt": 16.9}}, "ground_state": {"method": "r²SCAN", "program": "our DFT code", "energy_above_hull_meV_per_atom": 74, "magnetic_order": "none"}, "run_times": {"this_property": ["Our DFT code, r²SCAN single point with Bader charges (8 atoms, 800 k-points): 37 s on 4 vCPUs (AMD EPYC)."]}}